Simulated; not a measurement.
{"formula": "TiMnCoGa", "space_group": "Pmmm", "property": "relaxed structure and formation energy", "method": {"name": "r²SCAN", "program": "dft", "known_error": "On magnetic metals in our tests, it missed measured formation enthalpies by 0.08 eV per atom and volumes by 2% on average. Its competing phases and elements may have used any of our builds. Put on one zero, their energies agreed within 0.13 meV per atom in nine of ten, but about one magnetic run in fifty ended in another state."}, "notes": ["A learned potential took the relaxation's first steps, and DFT finished it. No distortion of lower symmetry was looked for, except any that an order of spins or orbitals brings, so the crystal may be unstable against one.", "The hull is built from a list of measured and predicted phases of these elements, in the same method. Most of those were relaxed by a learned potential and then loosely by DFT, which in a few left the potential's cell as it was.", "In our tests the cohesive energies of 22 transition metals missed by 0.4 eV per atom on average, and a compound carries its elements' errors in proportion.", "The states at the Fermi level are averaged over about 0.1 eV.", "Our list of phases has no other structure of this formula, so none was compared.", "r²SCAN puts the magnetic metals Cr, Fe and Co too low in energy beside many of their compounds, so one that has been made can seem unstable, most of all where that element is among its competing phases. In our tests, the formation energies of CoSb, Co₂P, Zr₂Co, HfCo₂, FeGe, FeSi and Cr₃Si lay about 0.1 to 0.2 eV per atom above measured ones, but those of Pt's alloys with Cr or Fe (CrPt₃, FePt, FePt₃ and Fe₃Pt) lay about as far below.", "r²SCAN can give a metal moments that are too large, or that the real one lacks, and can choose the wrong order."], "values": {"formation_energy_eV_per_atom": -0.297, "energy_above_hull_meV_per_atom": 114, "cohesive_energy_eV_per_atom": 4.17, "band_gap_eV": 0.0, "states_at_fermi_level_per_eV_per_atom": 0.27, "unenhanced_sommerfeld_coefficient_mJ_per_K2_per_mol_of_atoms": 0.64, "density_g_per_cm3": 7.32, "volume_Å3_per_atom": 13.12, "magnetic_order": "antiferromagnetic", "kind_of_order_is_decided_in_this_method": true, "net_moment_μB_per_formula_unit": 0.0, "dimensions_of_bonding": 3, "is_polar": false, "nearest_neighbours_Å": {"Mn–Ga": 2.57, "Ti–Co": 2.57}, "neighbours": {"Ti": "4 Co at 2.57 Å, 4 Mn at 2.60 Å, 4 Ga at 2.83 Å and 2 Ti at 3.28 Å", "Mn": "4 Ga at 2.57 Å, 4 Ti at 2.60 Å and 4 Co at 2.83 Å [cuboctahedron]", "Co": "4 Ti at 2.57 Å, 4 Ga at 2.60 Å and 4 Mn at 2.83 Å [cuboctahedron]", "Ga": "4 Mn at 2.57 Å, 4 Co at 2.60 Å and 4 Ti at 2.83 Å [cuboctahedron]"}, "shortest_distances_of_other_pairs_Å": {"Mn–Mn": 3.28, "Co–Co": 3.28, "Ga–Ga": 3.28}, "lowest_mixture_of_other_formulas": [{"formula": "Co2TiGa", "space_group": "Fm-3m", "share_of_atoms": 0.318, "formation_energy_eV_per_atom": -0.509, "structure_is_from": "the Materials Project"}, {"formula": "Mn2Co", "space_group": "I4/mmm", "share_of_atoms": 0.273, "formation_energy_eV_per_atom": -0.227, "structure_is_from": "our own calculations"}, {"formula": "Ti4MnGa3", "space_group": "I4/mcm", "share_of_atoms": 0.273, "formation_energy_eV_per_atom": -0.485, "structure_is_from": "our own calculations"}, {"formula": "TiMnGa2", "space_group": "P4/mmm", "share_of_atoms": 0.136, "formation_energy_eV_per_atom": -0.404, "structure_is_from": "Alexandria"}], "energy_above_that_mixture_meV_per_atom": 114}, "structure": {"cell": {"a": 3.28, "b": 4.035, "c": 3.966}, "sites": [["Ti", "1a", 0, 0, 0], ["Mn", "1f", 0.5, 0.5, 0], ["Co", "1d", 0.5, 0, 0.5], ["Ga", "1g", 0, 0.5, 0.5]], "relaxed_in": "r²SCAN", "before_relaxation": {"source": "a calculated one from the Alexandria database", "space_group": "Pmmm", "cell": {"a": 3.11, "b": 3.997, "c": 4.059}, "sites": [["Ti", "1a", 0, 0, 0], ["Mn", "1f", 0.5, 0.5, 0], ["Co", "1d", 0.5, 0, 0.5], ["Ga", "1g", 0, 0.5, 0.5]]}}, "notes_on_the_results": {"notes": ["The formation energy is relative to ω-Ti (lower in r²SCAN than its usual form), antiferromagnetic δ-Mn (lower in r²SCAN than its usual form), ferromagnetic fcc Co (lower in r²SCAN than its usual form) and α-Ga.", "It has no gap, as the valence and conduction bands overlap, by at least 0.33 eV."]}, "run_times": {"relaxation_and_ground_state": ["The learned potential PET-OMat, first guess at the structure, which DFT may not use (4 atoms): 8 s on 4 vCPUs (Intel Xeon).", "r²SCAN single point, 4 runs (4 atoms, spin-polarised): from 21 s (160 k-points) to 51 s (784 k-points, light settings) on 4 vCPUs (Intel Xeon), summing to 2.6 min.", "r²SCAN relaxation, 4 runs (spin-polarised): from 6 s (4 atoms, 756 k-points, 8 steps) to 30 s (8 atoms, 350 k-points, 6 steps) on 16 vCPUs, summing to 87 s.", "r²SCAN single point, 16 runs (light settings): from 9 s (4 atoms, 784 k-points) to 68 s (8 atoms, 448 k-points, spin-polarised) on 4 vCPUs (Intel Xeon), summing to 6.8 min.", "r²SCAN single point, 6 runs (spin-polarised): from 9 s (8 atoms, 384 k-points, light settings) to 19 s (16 atoms, 196 k-points, light settings) on 16 vCPUs, summing to 94 s.", "r²SCAN single point with band energies, 5 runs (8 atoms, 810 k-points, spin-polarised): from 12 s (bands at 25 k-points) to 31 s (bands at 553 k-points) on 16 vCPUs (Intel Xeon), summing to 1.9 min.", "Together these used 1.9 vCPU-hours."]}}